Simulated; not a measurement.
{"formula": "Fe4AuAl5", "space_group": "P4/mmm", "property": "magnetic ground state among collinear orders", "method": {"name": "r²SCAN", "program": "dft", "known_error": "On metals of V to Ni other than oxides and halides in our tests, it told rightly whether a magnet has a net moment or is an antiferromagnet in 82 of 96, made strong magnets' net moments 14% too large on average, and gave moments to 13 of 22 that have no magnetic order. Its competing phases and elements may have used any of our builds. Put on one zero, their energies agreed within 0.13 meV per atom in nine of ten, but about one magnetic run in fifty ended in another state."}, "notes": ["The moments are spins alone, and a site's is that within a sphere whose radius is about 0.4 of its atom's shortest bond.", "A label such as Fe1 counts that element's sites, in the structure's order.", "The values with spin–orbit coupling rest on a further run, with no atom moved and the spins started along c. All the others leave it out.", "r²SCAN puts the magnetic metals Cr, Fe and Co too low in energy beside many of their compounds, so one that has been made can seem unstable, most of all where that element is among its competing phases.", "Plain r²SCAN's moments in the antiferromagnetic metals that we tested were about right where the measured ones are large, but 1 to 2 μB too high where those are about 2 μB or less. Plain r²SCAN also gives moments, small or large, to many metals that have no magnetic order."], "caution": "Some of these results are doubtful; see the notes after them.", "structure": {"cell": {"a": 3, "c": 14.44}, "sites": [["Fe", "2g", 0, 0, 0.2119], ["Fe", "2g", 0, 0, 0.4095], ["Au", "1a", 0, 0, 0], ["Al", "1d", 0.5, 0.5, 0.5], ["Al", "2h", 0.5, 0.5, 0.1211], ["Al", "2h", 0.5, 0.5, 0.3075]], "relaxed_in": "r²SCAN", "starting_structure": "a calculated one from the Alexandria database"}, "values": {"magnetic_order": "antiferromagnetic", "kind_of_order_is_decided_in_this_method": true, "net_moment_μB_per_formula_unit": 0.0, "site_moments_μB": {"Fe1": [1.69, -1.69], "Fe2": [2.17, -2.17], "Au": [0.04, -0.04]}, "with_spin_orbit": {"sizes_of_spin_moments_μB": {"Fe": {"from": 1.7, "to": 2.17}}}, "without_it_on_the_same_k_points": {"sizes_of_spin_moments_μB": {"Fe": {"from": 1.71, "to": 2.18}}}, "list_of_orders": [{"order": "the ground state's order (spins opposed in none of the Fe2–Fe2 pairs at 2.61 Å, none of the Fe1–Fe2 pairs at 2.85 Å, all of the Fe1–Fe1 pairs at 3.00 Å and none at 6.12 Å)", "energy_meV_per_magnetic_atom": -137}, {"order": "spins opposed in none of the Fe2–Fe2 pairs at 2.61 Å, none of the Fe1–Fe2 pairs at 2.85 Å, all of the Fe1–Fe1 pairs at 3.00 Å and all at 6.12 Å", "energy_meV_per_magnetic_atom": -109}, {"order": "spins opposed in none of the Fe2–Fe2 pairs at 2.61 Å, all of the Fe1–Fe2 pairs at 2.85 Å, all of the Fe1–Fe1 pairs at 3.00 Å and none at 6.12 Å", "energy_meV_per_magnetic_atom": -100}, {"order": "spins opposed in all of the Fe2–Fe2 pairs at 2.61 Å, none of the Fe1–Fe2 pairs at 2.85 Å, all of the Fe1–Fe1 pairs at 3.00 Å and none at 6.12 Å", "energy_meV_per_magnetic_atom": -12.8}, {"order": "parallel spins", "energy_meV_per_magnetic_atom": 0}]}, "ground_state": {"method": "r²SCAN", "program": "dft", "energy_above_hull_meV_per_atom": 87}, "notes_on_the_results": {"notes": ["By their coarse meshes of k-points, the list's energies can be several meV off.", "Spins are parallel out to 2.85 Å, and opposed in all of the Fe1–Fe1 pairs at 3.00 Å and in all of the Fe2–Fe2 pairs at 3.00 Å. The spins form alternating (110) layers, 2.1 Å apart.", "This is the lowest state found from 40 collinear starts. The list's distances and energies, per Fe, are from rougher runs with fewer k-points, on one structure close to the final one. With the two compared states relaxed and with the full k-points, this state lies 80 meV per Fe below parallel spins. The list leaves out further states, from −22 up."]}}